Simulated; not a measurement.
{"formula": "Bi8Se3", "space_group": "R-3m", "property": "vacancy", "of": {"defect": "Se vacancy", "site": ["Se", "6c", 0, 0, 0.2833], "ends_as": "Bi on Se's site beside a vacancy of Bi", "charge": 0}, "method": {"name": "r²SCAN+rVV10 supercell, relaxed in a fixed cell", "program": "dft", "known_error": "In 25 pure metals the vacancy's energy was 0.3 eV from the measured one on average and up to 1.1 eV off; no alloy or metallic compound was checked, and of magnetic compounds only two oxides, whose O vacancies were 0.3 and 0.9 eV too high."}, "notes": ["It is in a supercell of 77 atoms that repeats every 11.6 Å.", "In the compound the chemical potential of Se is at most its element's, and wherever it is lower, the vacancy costs less by as much.", "An element's sites are numbered in the order in which the structure lists them.", "The values leave out spin–orbit coupling."], "caution": "Some of these results are doubtful; see the notes after them.", "values": {"formation_energy_with_its_atom_put_in_its_element_eV": 1.52, "the_same_with_no_atom_moved_eV": 2.4, "element_as": "trigonal Se (space group P3_121)", "change_of_net_moment_muB": 0.0}, "structure": {"cell": {"a": 4.368, "c": 64.606}, "sites": [["Bi", "6c", 0, 0, 0.0873], ["Bi", "6c", 0, 0, 0.1797], ["Bi", "6c", 0, 0, 0.3609], ["Bi", "6c", 0, 0, 0.4467], ["Se", "3a", 0, 0, 0], ["Se", "6c", 0, 0, 0.2833]], "relaxed_in": "r²SCAN+rVV10", "starting_structure": "a calculated one, made by putting other elements into a structure from the Materials Project or the Crystallography Open Database and relaxing it with the learned potential PET-OMat"}, "ground_state": {"method": "r²SCAN+rVV10", "program": "dft", "energy_above_hull_meV_per_atom": 7, "magnetic_order": "none"}, "notes_on_the_results": {"notes": ["Of the sites that DFT relaxed, the cheapest is Se2. The energy with no atom moved is rough, since it adds the gain by relaxing as found on the relaxation's coarser k-points.", "Relaxing moves the nearest atoms: 6 Bi by between 2.62 Å inwards and 0.15 Å outwards. That counts only the distance from the site, and the whole move is up to 3.08 Å. One Bi atom moves into the empty site and leaves its own, so the defect is an antisite beside a vacancy of Bi. The distances that shorten by 0.4 Å or more, to under 3.6 Å, are 2 Bi–Bi from 4.37 to 3.06 Å, 1 Bi–Bi from 6.35 to 3.14 Å and 2 Bi–Bi from 4.61 to 3.45 Å.", "The defect shifts the Fermi level of so small a cell, so the energy can lie 0.5 eV above a lone defect's.", "The final run's finer k-points raised the vacancy's energy by 0.09 eV, which is included. A learned potential (PET-OMat) gave DFT its first guesses. It also pushed the atoms around this vacancy to look for other minima, and the lowest that it reached in that way led DFT to the form that counts. Such a search can miss a still lower one. Also relaxed: Se1 from a pushed guess, 0.37 eV higher (its largest move is Bi's 2.65 Å and its shortest new contact is Bi–Bi at 3.14 Å); Se2 from its first guess, 0.68 eV higher (its largest move is Bi's 0.43 Å and its shortest new contact is Bi–Bi at 3.57 Å); Se1 from its first guess, 0.98 eV higher (its largest move is Bi's 0.13 Å). That comparison is only on the relaxation's coarser k-points.", "The remaining notes are on the crystal's structure and ground state.", "The ground state's bands, in r²SCAN+rVV10, touch or overlap only slightly, and that functional can close a real gap.", "Spin–orbit coupling takes the ground state's density of states at the Fermi level from 0.06 to 0.13 per eV per atom."]}, "run_times": {"this_property": ["The learned potential PET-OMat, relaxations of a supercell with a vacancy (76 atoms, 2 defect positions): 60 s on 16 vCPUs (AMD EPYC).", "r²SCAN+rVV10 relaxation in a fixed cell, 6 runs (4 k-points): from 71 s (76 atoms, 6 steps) to 3.8 min (76 atoms, 11 steps) on 16 vCPUs (Intel Xeon), summing to 15 min.", "r²SCAN+rVV10 single point, 14 runs: from 30 s (76 atoms, 4 k-points) to 5.3 min (77 atoms, 24 k-points) on 16 vCPUs, summing to 34 min.", "r²SCAN+rVV10 single point, 2 runs (11 atoms): 14 s (28 k-points) and 35 s (168 k-points) on 4 vCPUs.", "Together these used 13 vCPU-hours.", "Its runs, timed or not, include those on the perfect crystal, but not any shared ones behind its element's energy."]}}